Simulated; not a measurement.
{"formula": "C10H9ClCuN2O5", "space_group": "C2/m", "property": "electric field gradients and quadrupole couplings", "method": {"name": "r²SCAN+rVV10", "program": "dft", "known_error": "In our tests on 74 crystals, none a known magnet or with a U, 83 quadrupole couplings lay typically 10% from the measured ones, but small ones can be far off, and in four salts with nearly degenerate d orbitals Fe's Mössbauer splittings were mostly 1.6 to 3 times too large."}, "notes": ["The gradients are for atoms at rest. Vzz is the tensor's principal value of largest size. A coupling is the size of eQVzz/h, for the isotope's tabulated quadrupole moment Q (Stone, IAEA, INDC(NDS)-0833, 2021). A site's number counts its element's sites in the structure's order.", "The gradients are those of the magnetic state, whose order, uneven filling of the orbitals or slight distortion can give a site a gradient or an asymmetry that the structure's symmetry forbids. Where it makes a site's atoms differ, the largest is given. An NQR line leaves out the hyperfine field of that order, which would split it.", "Our tests had no ²H, and no ¹⁴N in a molecule. Where water or a CH₃, NH₃ or NH₄ group turns, a measured coupling is an average, and can be far smaller.", "The remaining notes are on the crystal's structure and ground state.", "Without a U, the gap in r²SCAN+rVV10 of a compound with moments on an open d shell can be several times too narrow.", "r²SCAN+rVV10 can choose the wrong magnetic order, or give one to a crystal that really has none."], "caution": "Some of these results are doubtful; see the notes after them.", "values": {"sites": {"N": {"Vzz_1e21_V_per_m2": -5.72, "asymmetry": 0.0, "isotope": "14N", "quadrupole_coupling_size_MHz": 2.83, "highest_NQR_line_MHz": 2.12}, "H1": {"Vzz_1e21_V_per_m2": 4.32, "asymmetry": 0.06, "isotope": "2H", "quadrupole_coupling_size_MHz": 0.299, "highest_NQR_line_MHz": 0.228}, "H2": {"Vzz_1e21_V_per_m2": 2.89, "asymmetry": 0.08, "isotope": "2H", "quadrupole_coupling_size_MHz": 0.2, "highest_NQR_line_MHz": 0.154}, "H3": {"Vzz_1e21_V_per_m2": 2.76, "asymmetry": 0.07, "isotope": "2H", "quadrupole_coupling_size_MHz": 0.191, "highest_NQR_line_MHz": 0.146}, "H4": {"Vzz_1e21_V_per_m2": 2.83, "asymmetry": 0.04, "isotope": "2H", "quadrupole_coupling_size_MHz": 0.195, "highest_NQR_line_MHz": 0.148}, "H5": {"Vzz_1e21_V_per_m2": 2.92, "asymmetry": 0.04, "isotope": "2H", "quadrupole_coupling_size_MHz": 0.202, "highest_NQR_line_MHz": 0.153}, "Cu": {"Vzz_1e21_V_per_m2": -5.49, "asymmetry": 0.06, "Vzz_axis": "at 82° to its shortest bond (to O)", "isotope": "63Cu", "quadrupole_coupling_size_MHz": 29.2, "highest_NQR_line_MHz": 14.6}, "C1": {"Vzz_1e21_V_per_m2": -2.32, "asymmetry": 0.98}, "C2": {"Vzz_1e21_V_per_m2": 3.15, "asymmetry": 0.18}, "C3": {"Vzz_1e21_V_per_m2": 3.38, "asymmetry": 0.89}, "C4": {"Vzz_1e21_V_per_m2": 4.18, "asymmetry": 0.07}, "C5": {"Vzz_1e21_V_per_m2": 3.02, "asymmetry": 0.09}, "O1": {"Vzz_1e21_V_per_m2": 11.1, "asymmetry": 0.56, "isotope": "17O", "quadrupole_coupling_size_MHz": 6.84, "highest_NQR_line_MHz": 1.95}, "O2": {"Vzz_1e21_V_per_m2": 19.8, "asymmetry": 0.01, "isotope": "17O", "quadrupole_coupling_size_MHz": 12.2, "highest_NQR_line_MHz": 3.67}, "O3": {"Vzz_1e21_V_per_m2": 19.6, "asymmetry": 0.03, "isotope": "17O", "quadrupole_coupling_size_MHz": 12.1, "highest_NQR_line_MHz": 3.64}, "O4": {"Vzz_1e21_V_per_m2": 19.8, "asymmetry": 0.02, "isotope": "17O", "quadrupole_coupling_size_MHz": 12.2, "highest_NQR_line_MHz": 3.67}, "Cl": {"Vzz_1e21_V_per_m2": 0.34, "asymmetry": 0.63, "isotope": "35Cl", "quadrupole_coupling_size_MHz": 0.677, "highest_NQR_line_MHz": 0.36}}}, "structure": {"cell": {"a": 13.091, "b": 15.074, "c": 6.113, "beta": 112.77}, "sites": [["N", "8j", 0.0543, 0.1938, 0.2279], ["H", "4i", 0.1197, 0, 0.3333], ["H", "8j", 0.0544, 0.4158, 0.1791], ["H", "8j", 0.1214, 0.1195, 0.5333], ["H", "8j", 0.161, 0.4016, 0.614], ["H", "8j", 0.1936, 0.2501, 0.7956], ["Cu", "4g", 0, 0.095, 0], ["C", "8j", 0.033, 0.2752, 0.1281], ["C", "8j", 0.071, 0.3514, 0.2626], ["C", "8j", 0.1094, 0.1861, 0.4618], ["C", "8j", 0.1305, 0.3433, 0.5052], ["C", "8j", 0.1488, 0.2595, 0.6068], ["O", "4i", 0.0426, 0, 0.2278], ["O", "4i", 0.2455, 0, 0.6841], ["O", "4i", 0.3688, 0, 0.0871], ["O", "8j", 0.1997, 0.0789, 0.9698], ["Cl", "4i", 0.253, 0, 0.9275]], "relaxed_in": "r²SCAN+rVV10", "starting_structure": "a measured one from the Crystallography Open Database"}, "ground_state": {"method": "r²SCAN+rVV10", "program": "dft", "energy_above_hull_meV_per_atom": 511, "magnetic_order": "ferromagnetic", "kind_of_order_is_decided_in_this_method": false}, "notes_on_the_results": {"notes": ["By Löwdin's projections, Cu's d orbitals hold 9.29 electrons, and dxy + dx²−y² − (dxz + dyz)/2 − dz² is −0.55, with z along the axis of Vzz. These counts move charge from anions to cations, so they compare only between sites with like neighbours, and to about 0.03 electron. A positive imbalance makes Vzz more positive, but uneven p orbitals, which aren't counted, often outweigh it.", "Where the asymmetry is near 1, Vzz's sign and axis say little.", "The remaining notes are on the crystal's structure and ground state.", "Its volume ends 6% smaller than in the measured structure from which it began. The calculation leaves out thermal and zero-point expansion.", "The magnetic order is undecided, since the lowest states are too close to rank with confidence."]}, "run_times": {"this_property": ["r²SCAN+rVV10 single point with electric field gradients (56 atoms, 90 k-points, spin-polarised): 2.0 min on 16 vCPUs (Intel Xeon).", "r²SCAN+rVV10 single point (56 atoms, 90 k-points, spin-polarised): 1.9 min on 16 vCPUs (Intel Xeon).", "Together these used 62 vCPU-minutes."]}}